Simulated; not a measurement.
{"formula": "ScMgPdAg", "space_group": "F-43m", "property": "relaxed structure and formation energy", "method": {"name": "r²SCAN", "program": "dft", "known_error": "On alloys and other crystals with few anions or none in our tests, it missed measured formation enthalpies by 0.05 eV per atom and volumes by 1.5% on average. Its competing phases and elements may have used any of our builds. Put on one zero, their energies agreed within 0.13 meV per atom in nine of ten, but about one magnetic run in fifty ended in another state."}, "notes": ["A learned potential took the relaxation's first steps, and DFT finished it. No distortion of lower symmetry was looked for, except any that an order of spins or orbitals brings, so the crystal may be unstable against one.", "The hull is built from a list of measured and predicted phases of these elements, in the same method. Most of those were relaxed by a learned potential and then loosely by DFT, which in a few left the potential's cell as it was.", "In our tests the cohesive energies of 22 transition metals missed by 0.4 eV per atom on average, and a compound carries its elements' errors in proportion.", "The states at the Fermi level are averaged over about 0.1 eV.", "The formation energy is relative to hcp Sc (ferromagnetic in r²SCAN, unlike the real metal; the moments lower that metal by about 40 meV per Sc atom), hcp Mg, fcc Pd (ferromagnetic in r²SCAN, unlike the real metal; the moments lower that metal by about 10 meV per Pd atom) and fcc Ag.", "Our list of phases has no other structure of this formula, so none was compared."], "structure": {"cell": {"a": 6.584}, "sites": [["Sc", "4a", 0, 0, 0], ["Mg", "4b", 0.5, 0.5, 0.5], ["Pd", "4c", 0.25, 0.25, 0.25], ["Ag", "4d", 0.75, 0.75, 0.75]], "relaxed_in": "r²SCAN", "before_relaxation": {"source": "a calculated one from the Open Quantum Materials Database", "space_group": "F-43m", "cell": {"a": 6.623}, "sites": [["Sc", "4a", 0, 0, 0], ["Mg", "4b", 0.5, 0.5, 0.5], ["Pd", "4c", 0.25, 0.25, 0.25], ["Ag", "4d", 0.75, 0.75, 0.75]]}}, "values": {"formation_energy_eV_per_atom": -0.532, "energy_above_hull_meV_per_atom": 27, "cohesive_energy_eV_per_atom": 3.71, "band_gap_eV": 0.0, "states_at_fermi_level_per_eV_per_atom": 0.61, "unenhanced_sommerfeld_coefficient_mJ_per_K2_per_mol_of_atoms": 1.43, "density_g_per_cm3": 6.6, "volume_Å3_per_atom": 17.84, "magnetic_order": "none", "dimensions_of_bonding": 3, "is_polar": false, "nearest_neighbours_Å": {"Mg–Pd": 2.85, "Sc–Ag": 2.85}, "neighbours": {"Sc": "4 Ag at 2.85 Å, 4 Pd at 2.85 Å and 6 Mg at 3.29 Å", "Mg": "4 Pd at 2.85 Å, 4 Ag at 2.85 Å and 6 Sc at 3.29 Å", "Pd": "4 Mg at 2.85 Å, 4 Sc at 2.85 Å and 6 Ag at 3.29 Å", "Ag": "4 Sc at 2.85 Å, 4 Mg at 2.85 Å and 6 Pd at 3.29 Å"}, "lowest_mixture_of_other_formulas": [{"formula": "MgAg", "space_group": "Pm-3m", "share_of_atoms": 0.5, "formation_energy_eV_per_atom": -0.211, "structure_is_from": "the Materials Project"}, {"formula": "ScPd", "space_group": "Pm-3m", "share_of_atoms": 0.5, "formation_energy_eV_per_atom": -0.908, "structure_is_from": "the Materials Project"}], "energy_above_that_mixture_meV_per_atom": 27}, "notes_on_the_results": {"notes": ["No lower state came from starting with parallel or opposed spins."]}, "run_times": {"relaxation_and_ground_state": ["The learned potential PET-MAD, first guess at the structure, which DFT may not use (4 atoms): 13 s on 4 vCPUs (AMD EPYC).", "r²SCAN single point, 8 runs: from 5 s (4 atoms, 5×5×5 k-mesh, spin-polarised) to 18 s (8 atoms, 256 k-points, spin-polarised, light settings) on 4 vCPUs (AMD EPYC), summing to 72 s.", "r²SCAN relaxation, 2 runs (4 atoms): 5 s (8×8×8 k-mesh, 2 steps) and 15 s (14×14×14 k-mesh, 4 steps) on 4 vCPUs (AMD EPYC).", "r²SCAN single point with band energies (4 atoms, 9×9×9 k-mesh, bands at 108 k-points): 12 s on 4 vCPUs (AMD EPYC).", "Together these used 7.8 vCPU-minutes."]}}